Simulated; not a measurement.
{"formula": "La6CBi2", "space_group": "Fm-3m", "property": "Bader charges", "method": {"name": "r²SCAN+rVV10, with Bader's analysis of the density", "program": "our DFT code", "known_error": "In our tests on over 100 crystals, our DFT code's and VASP's mean charges of an element differed by 0.01 e in the median, and by about 0.3 e at most, in perchlorates, where our DFT code's match a calculation with all the electrons."}, "notes": ["A Bader charge is not an oxidation state: in a salt it's usually smaller, and in an alloy it also counts how the atoms share the space.", "Our own script averages the atoms' charges, and gives any maximum of the density on a bond between two like atoms of a non-metal or metalloid to those atoms.", "The values leave out spin–orbit coupling."], "caution": "Some of these results are doubtful; see the notes after them.", "values": {"mean_charges_e": null}, "structure": {"cell": {"a": 10.227}, "sites": [["La", "24e", 0.247, 0, 0], ["C", "4a", 0, 0, 0], ["Bi", "8c", 0.25, 0.25, 0.25]], "relaxed_in": "r²SCAN+rVV10", "starting_structure": "a calculated one from the Alexandria database"}, "ground_state": {"method": "r²SCAN+rVV10", "program": "our DFT code", "energy_above_hull_meV_per_atom": 74, "magnetic_order": "ferromagnetic", "kind_of_order_is_decided_in_this_method": false}, "notes_on_the_results": {"notes": ["A run for this analysis departs from the ground state's: a moment differs by 0.48 μB. So one of the two isn't converged, or they are in different states. For that reason its figures, which follow, don't count as the crystal's values.", "Bader charges, in e, as each element's mean: La +0.92, C −1.89 and Bi −1.77.", "The density has maxima away from the nuclei, whose 0.07 electrons per formula unit belong to no atom.", "The atoms' regions have mean volumes, in Å³, of: La 27.1, C 15.3 and Bi 44.4.", "The remaining notes are on the crystal's structure and ground state.", "The magnetic order is undecided, since a rougher run with opposed spins, which are slight within the atomic spheres, ended near or below parallel spins and wasn't followed up. DFT often gives a metal weak moments that the real one lacks, so this one's may not be real."]}, "run_times": {"this_property": ["Our DFT code, r²SCAN+rVV10 single point with Bader charges, 2 runs (9 atoms, 7×7×7 k-mesh, spin-polarised): 75 to 79 s each on 4 vCPUs (AMD EPYC)."]}}